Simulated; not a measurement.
{"formula": "LaMg2Ga2", "space_group": "I4/mmm", "property": "optical response and colour of a metal", "method": {"name": "r²SCAN", "program": "dft", "known_error": "In our tests on 21 metals, its reflectance near 633 nm missed the measured one by 4 percentage points in the median, but by 19 to 28 in copper, TiN and AuAl₂, and in an earlier test by 38 in VN."}, "notes": ["The spectrum is that of independent particles, without local fields or spin–orbit coupling. The free electrons' damping isn't calculated, but taken as 0.1 eV. The transitions between bands are smeared by 0.1 eV, and their lifetimes, which would smooth peaks and dips, are left out.", "A reflectance is a flat surface's at normal incidence, and the colour is that of its mirror reflection in daylight. They and ε are means over polarisations. The film is free-standing and has that mean ε, and the sunlight is AM1.5G. The sphere is far smaller than the wavelength, and a value for a range is a mean over photon energy.", "r²SCAN misplaces the f levels of La, so the transitions from or to them are unreliable.", "The lowest plasmon is taken as the first energy at which ε₁ rises through zero with an ε₂ under 2, or under 5 if that zero is sharp. The strongest peak of energy loss can lie far higher. Over 8 eV ε₁ often grazes zero, so the plasmon can be many eV wide, and another zero could have counted. Its energy hasn't been tested against measurement."], "structure": {"cell": {"a": 4.431, "c": 11.662}, "sites": [["La", "2a", 0, 0, 0], ["Mg", "4d", 0, 0.5, 0.25], ["Ga", "4e", 0, 0, 0.394]], "relaxed_in": "r²SCAN", "starting_structure": "a calculated one from the Open Quantum Materials Database"}, "values": {"unscreened_plasma_energy_of_free_electrons_eV": 3.83, "least_unscreened_plasma_energy_over_polarisations_eV": 3.46, "polarisation_of_plasmon_and_onset": "across c", "lowest_plasmon_eV": 12.65, "interband_onset_eV": null, "reflectance_percent": {"450 nm": 54, "550 nm": 57, "633 nm": 57, "650 nm": 57}, "permittivity_at_633_nm": {"ε1": -3.3, "ε2": 20}, "interband_ε2": {"0.5 eV": 38, "0.75 eV": 45, "1 eV": 37, "1.25 eV": 36, "1.5 eV": 24, "2 eV": 19, "3 eV": 13, "5 eV": 8.7}, "plasmonic_quality_−ε1/ε2_at_633_nm": 0.17, "colour_CIELAB": {"L*": 80, "a*": -1, "b*": 1, "C*": 2}, "sunlight_absorbed_by_an_opaque_piece_percent": 40, "daylight_through_a_10_nm_film_percent": 24, "width_of_hyperbolic_range_eV": 0.0, "absorption_of_a_small_sphere_in_water_um2_per_um3": {"400 to 700 nm": 17, "700 to 1350 nm": 5.0}, "mean_interband_ε2_from_800_to_2500_nm": 38}, "ground_state": {"method": "r²SCAN", "program": "dft", "energy_above_hull_meV_per_atom": 0, "magnetic_order": "none"}, "notes_on_the_results": {"notes": ["The free electrons' plasma energy is 3.83 eV (4.0 across c and 3.5 along c). The plasmon is given for light polarised across c, where the crystal conducts best. That polarisation's ε₁ first rises through zero at 0.52 eV, but with an ε₂ of 46 that is too damped to count as a plasmon. The lowest zero that is sharp, or has little loss, is the plasmon at 12.65 eV.", "Up to 8 eV, the mean ε₂ of the transitions between bands has local peaks of 49 at 0.7 eV and 10 at 4.5 eV. For light polarised across c, the ε₂ of the transitions between bands is already over 1 at 0.3 eV, the lowest energy that is looked at, so no onset is given. A clear window, in which it stays under 1 just above the plasmon, is looked for only where the plasmon lies under 5 eV.", "At 633 nm, depending on the polarisation, it reflects 55% across c and 60% along c, a contrast of 5 points.", "Between 0.5 and 5 eV, a small sphere of it in water absorbs with its most prominent peak at 3.81 eV, where its cross-section for each volume is 55 μm² per μm³ and ε is −2.4 + 6.6i for the polarisation that absorbs most. The sphere's plasmon needs ε₁ near −3.5 and a small ε₂.", "From 0.71 eV to 0.94 eV, ε₁ is negative for one polarisation and positive for another, and that is the widest of several such stretches. But to count as hyperbolic it has to be larger in size than ε₂ in both, and no such range is 0.05 eV wide. Within that stretch it comes nearest at 0.87 eV, where ε is −6.3 + 36i across c and 7.8 + 45i along c."]}, "run_times": {"this_property": ["r²SCAN single point with independent-particle optics (5 atoms, 512 k-points, 45 empty bands, k·p interpolation between the k-points): 3.3 min on 4 vCPUs (AMD EPYC)."]}}